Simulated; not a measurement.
{"formula": "TlIrIO6", "space_group": "P312", "property": "magnetic ground state among collinear orders", "method": {"name": "r²SCAN", "program": "The DFT code, and the DFT code for spin–orbit coupling, in r²SCAN's locally collinear form", "known_error": "On insulators without a U in our tests, it told rightly whether a magnet has a net moment or is an antiferromagnet in 124 of 135, missed measured ordered moments by 0.4 μB on average, and gave an order to 9 of 22 that really have none. Its competing phases and elements may have used any of our builds. Put on one zero, their energies agreed within 0.13 meV per atom in nine of ten, but about one magnetic run in fifty ended in another state."}, "notes": ["The moments are spins alone, and a site's is that within a sphere whose radius is about 0.4 of its atom's shortest bond. That holds only a third to three quarters of a 4d or 5d ion's spin.", "The values with spin–orbit coupling rest on a further run, with no atom moved and the spins started along c. All the others leave it out.", "The magnetic orders were compared without spin–orbit coupling, which is strong on Ir, and can change which is lowest."], "caution": "Some of these results are doubtful; see the notes after them.", "structure": {"cell": {"a": 5.228, "c": 6.205}, "sites": [["Tl", "1a", 0, 0, 0], ["Ir", "1d", "1/3", "2/3", 0.5], ["I", "1f", "2/3", "1/3", 0.5], ["O", "6l", 0.3781, 0.0072, 0.6732]], "relaxed_in": "r²SCAN", "starting_structure": "a calculated one, made by putting other elements into a structure from the Materials Project or the Crystallography Open Database and relaxing it with the learned potential PET-OMat"}, "values": {"magnetic_order": "antiferromagnetic", "kind_of_order_is_decided_in_this_method": true, "net_moment_μB_per_formula_unit": 0.0, "site_moments_μB": {"Ir": [0.43, -0.43], "O": [0.13, -0.13, 0.0]}, "with_spin_orbit": {"sizes_of_spin_moments_μB": {"Ir": 0.39}}, "without_it_on_the_same_k_points": {"sizes_of_spin_moments_μB": {"Ir": 0.43}}, "list_of_orders": [{"order": "the ground state's order (spins opposed in none of the Ir–Ir pairs at 5.19 Å and all at 6.21 Å)", "energy_meV_per_magnetic_atom": -1.6}, {"order": "parallel spins", "energy_meV_per_magnetic_atom": 0}, {"order": "spins opposed in half of the Ir–Ir pairs at 5.19 Å and none at 6.21 Å", "energy_meV_per_magnetic_atom": 1.4}, {"order": "spins opposed in all of the Ir–Ir pairs at 5.19 Å and none at 6.21 Å", "energy_meV_per_magnetic_atom": 8.5}]}, "ground_state": {"method": "r²SCAN", "program": "The DFT code, and the DFT code for spin–orbit coupling, in r²SCAN's locally collinear form", "energy_above_hull_meV_per_atom": 102}, "notes_on_the_results": {"notes": ["By their coarse meshes of k-points, the list's energies can be several meV off.", "The runs in the list of orders may have filled the orbitals otherwise than the ground state, in which case their energies don't measure only the coupling of its spins.", "Spins are parallel out to 5.23 Å, and opposed in all of the Ir–Ir pairs at 6.21 Å and in all at 8.11 Å. The spins form alternating (001) layers, 6.2 Å apart.", "This is the lowest state found from 14 collinear starts. The list's distances and energies, per Ir, are from rougher runs with fewer k-points, on one structure close to the final one. With the two compared states relaxed and with the full k-points, this state lies 1.6 meV per Ir below parallel spins. The list leaves out further states, from +8.8 up.", "Parallel spins gain 57 meV per Ir on leaving the crystal's symmetry, under which the electrons share a degenerate level's orbitals equally. That comes from filling some of those orbitals rather than others, together with the distortion, and mostly from the filling if the atoms hardly move. The comparison of the orders allows for it.", "A distortion to a lower symmetry strains the crystal by up to 1.8% and shifts atoms by up to 0.06 Å, which is averaged out in the structure that is given. Before that averaging, Ir has 6 O (2 at 1.94, 2 at 2.01 and 2 at 2.03 Å).", "Without a U, the gap in r²SCAN of a compound with moments on an open d shell can be several times too narrow.", "The two runs' gaps are 0.29 eV with the coupling and 0.36 eV without it. The gap with the coupling is given as it stands, so its difference from the ground state's own gap includes the change of PAW data. The spins' common axis was held where it started, and another may be lower in energy.", "With spin–orbit coupling, Ir's spin density can point many ways within each atom, and r²SCAN has no unique form for that. The run with it takes the locally collinear form, which follows the spin's direction at each point. The gap and Ir's spin can depend strongly on that choice, and on the code. The projected form, which is the DFT code's default and takes only the spin along one axis, tends to give narrower gaps, and the multicollinear form wider ones. None is known to be the most accurate.", "The integral of the spin density's size, whatever its direction, is 1.05 μB per formula unit with the coupling and 1.07 without it."]}}